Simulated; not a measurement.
{"formula": "NbPt", "space_group": "Pmma", "property": "a calculation that gave no result", "of": {"calculation": "quasi-harmonic phonons", "settings": {"functional": "r2SCAN", "axes": true}}, "method": {"name": "quasi-harmonic phonons, for the crystal as relaxed in r²SCAN", "program": "dft"}, "notes": ["The remaining notes are on the crystal's structure and ground state.", "A real form can lie above another if it is made at high pressure or temperature. DFT can also misrank two forms, as r²SCAN puts rutile above anatase, and hcp Co above bcc."], "caution": "Some of these results are doubtful; see the notes after them.", "structure": {"cell": {"a": 4.655, "b": 2.785, "c": 5.028}, "sites": [["Nb", "2e", 0.25, 0, 0.1795], ["Pt", "2f", 0.25, 0.5, 0.6728]], "relaxed_in": "r²SCAN", "starting_structure": "a calculated one from the Materials Project"}, "ground_state": {"method": "r²SCAN", "program": "dft", "energy_above_hull_meV_per_atom": 18, "magnetic_order": "antiferromagnetic"}, "notes_on_the_results": {"notes": ["The expansion isn't settled, since in at least one of its runs a moment ended 0.3 μB from its value in the relaxed crystal, because either the moments are delicate or that run settled in another magnetic state.", "The remaining notes are on the crystal's structure and ground state.", "The crystal lies 18 meV per atom above another structure of this formula, one built by analogy with a form of VPt, in space group P4/mmm.", "DFT often gives a metal weak moments that the real one lacks, so this one's may not be real."]}, "run_times": {"this_calculation": ["The learned potential PET-OMat, relaxation, and quasi-harmonic phonons in supercells (4-atom unit cell): 72 s on 4 vCPUs (Intel Xeon).", "r²SCAN single point, 49 runs (spin-polarised): from 23 s (8 atoms, 1,008 k-points) to 2.9 min (16 atoms, 96 k-points) on 16 vCPUs, summing to 55 min.", "Together these used 15 vCPU-hours."]}}